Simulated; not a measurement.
{"formula": "Y3Au2In3", "space_group": "P-62m", "property": "Mössbauer parameters", "of": {"nucleus": "197Au"}, "method": {"name": "r²SCAN", "program": "dft", "known_error": "Those of linear gold(I) were 11 to 38% too small, and those of square-planar gold(III) up to 1.9 mm/s off, most of all where the measured one is near zero."}, "notes": ["Spin–orbit coupling is left out, which can move the gradients at and beside Au and In. In our tests it moved some heavy elements' by next to nothing, and Bi's in Bi₂Se₃ by over half.", "The line was fitted to shifts from −1.47 to +2.45 mm/s, so one outside that range may be further off."], "values": {"sites": {"Au": {"isomer_shift_mm_per_s": null, "quadrupole_splitting_mm_per_s": 0.96, "Vzz_1e21_V_per_m2": 9.02, "asymmetry": 0, "Vzz_axis": "along c"}}}, "structure": {"cell": {"a": 7.743, "c": 3.738}, "sites": [["Y", "3f", 0.4113, 0, 0], ["Au", "2d", "1/3", "2/3", 0.5], ["In", "3g", 0.7678, 0, 0.5]], "relaxed_in": "r²SCAN", "starting_structure": "a calculated one from the Alexandria database"}, "ground_state": {"method": "r²SCAN", "program": "dft", "energy_above_hull_meV_per_atom": 17, "magnetic_order": "none"}, "notes_on_the_results": {"notes": ["The parameters are for atoms at rest. Velocities are for the γ ray of 77.3 keV. The splitting has the sign of eQVzz, for the ground level's tabulated quadrupole moment Q of +547 mb (Stone, IAEA, INDC(NDS)-0833, 2021).", "At Au the isomer shift comes out as +6.27 mm/s.", "By Löwdin's projections in the DFT code, Au's d orbitals hold 9.55 electrons, and dxy + dx²−y² − (dxz + dyz)/2 − dz² is −0.02, with z along the axis of Vzz. These counts move charge from anions to cations, so they compare only between sites with like neighbours, and to about 0.03 electron. A positive imbalance makes Vzz more positive, but uneven p orbitals, which aren't counted, often outweigh it.", "The isomer shift is against a source in Pt, from the density at the nucleus by a straight line that is fitted to the measured shifts of 12 sites. It misses those by nearly a fifth of their range, so the shift isn't given as a value."]}, "run_times": {"this_property": ["r²SCAN single point with electric field gradients (8 atoms, 2,662 k-points): 2.0 min on 4 vCPUs (Intel Xeon).", "r²SCAN single point with electric field gradients on a coarser k-mesh as a check (8 atoms, 1,377 k-points): 57 s on 4 vCPUs (Intel Xeon).", "r²SCAN single point (8 atoms, 637 k-points): 27 s on 4 vCPUs (AMD EPYC).", "Together these used 14 vCPU-minutes."]}}